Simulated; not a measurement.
{"formula": "Gd2RhGa4Ge2", "space_group": "I4/mmm", "property": "magnetic ground state among collinear orders", "method": {"name": "r²SCAN", "program": "dft", "known_error": "On compounds whose moments are Gd's in our tests, it told rightly whether a magnet has a net moment or is an antiferromagnet in 74 of 88, and gave a net moment to 14 of the 68 antiferromagnets. Its competing phases and elements may have used any of our builds. Put on one zero, their energies agreed within 0.13 meV per atom in nine of ten, but about one magnetic run in fifty ended in another state."}, "notes": ["The moments are spins alone, and a site's is that within a sphere whose radius is about 0.4 of its atom's shortest bond.", "r²SCAN can choose the wrong magnetic order in a metal."], "caution": "Some of these results are doubtful; see the notes after them.", "structure": {"cell": {"a": 4.248, "c": 19.487}, "sites": [["Gd", "4e", 0, 0, 0.1799], ["Rh", "2a", 0, 0, 0], ["Ga", "8g", 0, 0.5, 0.0687], ["Ge", "4e", 0, 0, 0.333]], "relaxed_in": "r²SCAN", "starting_structure": "a calculated one, made by putting other elements into a structure from the Materials Project or the Crystallography Open Database and relaxing it with the learned potential PET-OMat"}, "values": {"magnetic_order": "antiferromagnetic", "kind_of_order_is_decided_in_this_method": true, "net_moment_μB_per_formula_unit": 0.0, "site_moments_μB": {"Gd": [7.09, -7.09]}, "list_of_orders": [{"order": "the ground state's order (spins opposed in half of the Gd–Gd pairs at 4.06 Å, half at 4.25 Å and all at 7.01 Å)", "energy_meV_per_magnetic_atom": -20}, {"order": "spins opposed in half of the Gd–Gd pairs at 4.06 Å, half at 4.25 Å and none at 7.01 Å", "energy_meV_per_magnetic_atom": -18.4}, {"order": "spins opposed in half of the Gd–Gd pairs at 4.06 Å, all at 4.25 Å and all at 7.01 Å", "energy_meV_per_magnetic_atom": -15.2}, {"order": "spins opposed in half of the Gd–Gd pairs at 4.06 Å, all at 4.25 Å and none at 7.01 Å", "energy_meV_per_magnetic_atom": -14.1}, {"order": "spins opposed in all of the Gd–Gd pairs at 4.06 Å, none at 4.25 Å and none at 7.01 Å", "energy_meV_per_magnetic_atom": -8.2}, {"order": "parallel spins", "energy_meV_per_magnetic_atom": 0}]}, "ground_state": {"method": "r²SCAN", "program": "dft", "energy_above_hull_meV_per_atom": 6}, "notes_on_the_results": {"notes": ["By their coarse meshes of k-points, the list's energies can be several meV off.", "Spins are opposed in half of the Gd–Gd pairs at 4.06 Å and in half at 4.25 Å. The spins form (101) layers 1.5 to 2.7 Å apart, two up and two down.", "This is the lowest state found from eight collinear starts. The list's distances and energies, per Gd, are from rougher runs with fewer k-points, on the structure relaxed from parallel spins. With the full k-points, and relaxed only where that promised a gain, this state lies 19.2 meV per Gd below parallel spins. Relaxing this order promised next to no gain, so its structure is the one to which the parallel start relaxed. The list leaves out further states, from −7.3 up."]}}